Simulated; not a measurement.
{"formula": "CuScF5", "space_group": "C2/c", "property": "a calculation that gave no result", "of": {"calculation": "magnetocrystalline anisotropy", "settings": {"functional": "r2SCAN", "self-consistent": false}}, "method": {"name": "magnetocrystalline anisotropy, for the crystal as relaxed in r²SCAN+U (U = 3 eV on Cu)", "program": "dft"}, "notes": ["The remaining notes are on the crystal's structure and ground state.", "In our tests on five chlorides and bromides, the gap in r²SCAN with a U was up to 1.5 eV too narrow. We have tested no fluoride, whose gap may be several eV too narrow.", "r²SCAN+U can choose the wrong magnetic order, or give one to a crystal that really has none."], "structure": {"cell": {"a": 8.271, "b": 6.876, "c": 6.804, "beta": 111.9}, "sites": [["Cu", "4a", 0, 0, 0], ["Sc", "4e", 0, 0.4458, 0.25], ["F", "4e", 0, 0.1321, 0.25], ["F", "8f", 0.0148, 0.3317, 0.9582], ["F", "8f", 0.2405, 0.0474, 0.6347]], "relaxed_in": "r²SCAN+U (U = 3 eV on Cu)", "starting_structure": "a calculated one from the Alexandria database"}, "ground_state": {"method": "r²SCAN+U", "program": "dft", "energy_above_hull_meV_per_atom": 31, "magnetic_order": "antiferromagnetic"}, "notes_on_the_results": {"notes": ["The anisotropy is not settled, since second variation couldn't be solved, and self-consistent runs alone aren't made for an order of so low a symmetry. The finest k-mesh has 75 points, with a smearing of 0.05 eV."]}, "run_times": {"this_calculation": ["r²SCAN single point with force-theorem magnetic anisotropy, stopped by an error (14 atoms, 75 k-points, spin-polarised): 32 s on 16 vCPUs (AMD EPYC).", "r²SCAN single point (14 atoms, 75 k-points, spin-polarised): 15 s on 16 vCPUs (AMD EPYC).", "pymatgen, Ewald sums of magnetic dipoles: 1 s on 4 vCPUs (Intel Xeon).", "Together these used 13 vCPU-minutes."]}}